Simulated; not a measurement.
{"material": "amorphous Be₁O₀.₆₁N₀.₂₆ on monolayer WSe₂", "family": "amorphous insulators on monolayer channels", "design": {"channel": "WSe2", "host": "Be", "guest": null, "share": 0.1, "nitrogen": 0.3}, "what": "one periodic stack of amorphous Be₁O₀.₆₁N₀.₂₆ and monolayer WSe₂, with two interfaces", "formula": "Be103W12H8N28O65Se24", "method": "A stack is periodic, with one perfect trigonal prismatic sheet of 12 formula units between the two faces of a film of the insulator. The film was melted and quenched alone by the learned potential PET-MAD, with every mass set to 25 u, and four hydrogens on each face, which extra anions balance (two H₂O in an oxide). Restraints kept it within 21 Å, the anions apart, and each hydrogen on an anion near its face. That potential, with D3's dispersion, laid the sheet on the film and set the stack's height. Then r²SCAN+rVV10 relaxed its atoms for up to about eight steps at Γ, and r²SCAN at one other k-point lined up the sheet and the film's middle by the potentials at their atoms. The insulator's edges are medians over 6 cells of the glass alone, which PET-MAD quenched and r²SCAN relaxed. They are from PBE0 with 1/ε∞ of exact exchange, in one snapshot of PET-MAD's zero-point and 300 K vibrations. The sheet is cut from the 2H crystal, as r²SCAN+rVV10 relaxes that. Its edges are the free sheet's in HSE06, each moved as spin–orbit coupling moves r²SCAN's. The code is our DFT code, but for the crystal, the spin–orbit shifts and the glass's ε∞, which are VASP's.", "check_against_measurements": {"summary": "This method failed its check, against 20 barriers for holes by photoemission on MoS₂ and WS₂ of one or more layers. A change of insulator was 1.31 eV off (root mean square), where 0.5 was allowed and predicting no change gives 1.28. The values were 1.0 eV off, and the worst, one each of TiO₂ and ZnO, 2.5 eV. Three changes of channel on silica were 0.95 eV off, against 0.57. Six conduction edges by internal photoemission were from 0.4 eV too low to 1.4 eV too high. These figures are from before hydrogen was tethered to the anions in the melt. The channel's gap, which the barrier for electrons subtracts, is unchecked, as are the density, the permittivity and the bonds.", "properties": {}}, "caveats": ["The barriers rest on the dipoles of the film's faces, which the potential and the assumed amount of hydrogen set, and the standard errors leave that out. The potential feels no long-range field, and nothing keeps a film unpolarised. So a stack's barriers are for the film's middle, between faces whose own can differ by 2 eV. An insulator that is grown on a sheet may meet it quite differently, and its screening of the sheet's gap isn't included.", "A stack has a gap if r²SCAN gives it over 0.3 eV at its one k-point. The others are averaged in, and the mean is unsound if they are the majority.", "By our own rule, a cell is partly crystallised if its cations' strongest Bragg peak is over half a perfect crystal's. Glassy ones have 0.15 to 0.4 of it, and some lie between.", "The hybrid's gaps of these glasses can miss those of real films by about 2 eV either way. Silica's is 9.9 eV against a measured 8.9 (Afanas'ev and Stesmans, 2000).", "The quick quench leaves defects in some films, such as molecules of water, or silicon with under four anions."], "this_stack": {"electron_barrier_ev": 2.891, "hole_barrier_ev": 1.931, "r2scan_gap_at_one_k_point_ev": 1.798}, "mean_of_all_stacks": {"electron_barrier_ev": 3.007, "hole_barrier_ev": 1.815, "percent_with_a_gap": 100.0}, "partly_crystallised": false, "strongest_bragg_peak_of_the_cations": 0.103, "closest_pair_across_without_hydrogen": {"atoms": "Se–Be", "angstrom": 2.83}, "hydrogens_on_no_anion": 0, "oxygens_with_two_or_more_hydrogens": 0, "quench_ps": 15.6, "structure_from_learned_potential": {"lattice_angstrom": [[11.424, 0.0, 0.0], [-5.712, 9.894, 0.0], [0.0, 0.0, 24.754]], "sites_fractional": [["W", 0.1739, 0.6979, 0.0645], ["Se", 0.8406, 0.3639, 0.9961], ["Se", 0.8418, 0.3645, 0.1307], ["W", 0.3402, 0.0309, 0.0649], ["Se", 0.0078, 0.6971, 0.9968], ["Se", 0.0069, 0.6966, 0.1318], ["W", 0.1747, 0.1966, 0.0634], ["Se", 0.8414, 0.8626, 0.9966], ["Se", 0.8424, 0.8663, 0.1304], ["W", 0.3414, 0.5295, 0.0636], ["Se", 0.0085, 0.1974, 0.9956], ["Se", 0.0085, 0.198, 0.13], ["W", 0.5068, 0.863, 0.0646], ["Se", 0.1751, 0.5321, 0.9968], ["Se", 0.1752, 0.5303, 0.1298], ["W", 0.5067, 0.3625, 0.0637], ["Se", 0.1742, 0.0291, 0.9967], ["Se", 0.174, 0.0313, 0.1319], ["W", 0.6751, 0.6967, 0.0644], ["Se", 0.3411, 0.363, 0.9959], ["Se", 0.3405, 0.363, 0.1309], ["W", 0.8428, 0.0314, 0.0631], ["Se", 0.5087, 0.6964, 0.9979], ["Se", 0.5077, 0.6962, 0.1316], ["W", 0.6745, 0.1985, 0.0638], ["Se", 0.3398, 0.8651, 0.9984], ["Se", 0.3411, 0.8639, 0.1322], ["W", 0.8412, 0.5304, 0.0638], ["Se", 0.5063, 0.1956, 0.9965], ["Se", 0.5081, 0.1973, 0.1315], ["W", 0.0086, 0.8639, 0.0643], ["Se", 0.6743, 0.5297, 0.9968], ["Se", 0.6736, 0.5287, 0.1308], ["W", 0.0073, 0.3638, 0.0631], ["Se", 0.673, 0.0298, 0.9974], ["Se", 0.6765, 0.0314, 0.1296], ["N", 0.7787, 0.371, 0.4654], ["N", 0.4392, 0.0065, 0.8446], ["Be", 0.8054, 0.3314, 0.7896], ["Be", 0.0436, 0.697, 0.353], ["Be", 0.3198, 0.4959, 0.7233], ["O", 0.2623, 0.5699, 0.4203], ["O", 0.3519, 0.5636, 0.661], ["Be", 0.2059, 0.9739, 0.6775], ["Be", 0.392, 0.2631, 0.8507], ["N", 0.7879, 0.726, 0.2529], ["Be", 0.0506, 0.3259, 0.7409], ["O", 0.1769, 0.4628, 0.7445], ["Be", 0.5243, 0.9339, 0.7148], ["O", 0.2753, 0.1246, 0.8644], ["O", 0.9185, 0.3466, 0.7463], ["Be", 0.1866, 0.8995, 0.5247], ["Be", 0.6539, 0.3724, 0.4272], ["Be", 0.2377, 0.9041, 0.4159], ["Be", 0.1087, 0.0753, 0.4943], ["Be", 0.1365, 0.7801, 0.815], ["Be", 0.615, 0.1837, 0.7216], ["Be", 0.8197, 0.5176, 0.6428], ["N", 0.7132, 0.8063, 0.3552], ["Be", 0.9859, 0.6699, 0.5578], ["N", 0.1385, 0.1649, 0.4383], ["N", 0.0469, 0.5344, 0.4673], ["O", 0.4687, 0.5599, 0.3734], ["N", 0.7608, 0.9451, 0.2629], ["O", 0.3916, 0.4095, 0.4656], ["N", 0.8572, 0.6248, 0.5157], ["O", 0.1393, 0.3512, 0.4958], ["O", 0.3321, 0.033, 0.5288], ["O", 0.0863, 0.6273, 0.7059], ["Be", 0.3614, 0.0977, 0.5873], ["Be", 0.1869, 0.6964, 0.4893], ["O", 0.3237, 0.0742, 0.417], ["Be", 0.4257, 0.743, 0.5541], ["Be", 0.1202, 0.5639, 0.4095], ["O", 0.8011, 0.4565, 0.8131], ["Be", 0.7607, 0.9561, 0.3309], ["Be", 0.7525, 0.2846, 0.5844], ["Be", 0.9015, 0.7992, 0.5113], ["N", 0.553, 0.2784, 0.699], ["O", 0.2534, 0.1108, 0.7094], ["Be", 0.5511, 0.0909, 0.2864], ["Be", 0.5388, 0.7246, 0.3483], ["O", 0.5593, 0.6355, 0.8477], ["O", 0.7039, 0.9853, 0.5922], ["Be", 0.5522, 0.1576, 0.8259], ["O", 0.4659, 0.7978, 0.3772], ["Be", 0.3967, 0.8811, 0.8021], ["Be", 0.7407, 0.1014, 0.6351], ["O", 0.4011, 0.5985, 0.773], ["Be", 0.659, 0.6525, 0.7936], ["O", 0.3432, 0.7689, 0.6022], ["Be", 0.206, 0.6503, 0.5726], ["Be", 0.4977, 0.5481, 0.4382], ["Be", 0.934, 0.8362, 0.7898], ["Be", 0.3836, 0.1274, 0.4787], ["O", 0.6608, 0.4971, 0.3212], ["O", 0.5299, 0.7279, 0.2824], ["O", 0.5192, 0.262, 0.4844], ["Be", 0.9388, 0.9951, 0.5796], ["Be", 0.2934, 0.6883, 0.8595], ["O", 0.0125, 0.7407, 0.7773], ["Be", 0.5208, 0.4041, 0.4814], ["Be", 0.8713, 0.2234, 0.3707], ["Be", 0.766, 0.1401, 0.7396], ["O", 0.5341, 0.8928, 0.7782], ["N", 0.0874, 0.4471, 0.2526], ["Be", 0.3625, 0.7071, 0.6557], ["Be", 0.2462, 0.5589, 0.7937], ["O", 0.092, 0.5922, 0.3532], ["O", 0.0131, 0.9443, 0.263], ["Be", 0.067, 0.4542, 0.3209], ["O", 0.012, 0.9899, 0.8149], ["O", 0.5164, 0.8829, 0.5164], ["N", 0.3383, 0.0106, 0.6406], ["N", 0.0631, 0.1928, 0.7263], ["Be", 0.7268, 0.5055, 0.5487], ["N", 0.6771, 0.1788, 0.7855], ["N", 0.1139, 0.5119, 0.6113], ["Be", 0.058, 0.1709, 0.6602], ["O", 0.0749, 0.2054, 0.2692], ["O", 0.9712, 0.1001, 0.5331], ["Be", 0.2694, 0.2583, 0.5922], ["Be", 0.6834, 0.8405, 0.5818], ["O", 0.0638, 0.8496, 0.6803], ["Be", 0.7682, 0.8423, 0.4152], ["Be", 0.7869, 0.618, 0.2993], ["Be", 0.951, 0.7934, 0.2732], ["Be", 0.3976, 0.5251, 0.8392], ["O", 0.9378, 0.2594, 0.4271], ["Be", 0.5537, 0.6217, 0.5332], ["O", 0.6454, 0.7526, 0.7506], ["Be", 0.0564, 0.244, 0.4466], ["Be", 0.9718, 0.0562, 0.7654], ["Be", 0.6482, 0.4109, 0.8169], ["Be", 0.6508, 0.2536, 0.4975], ["Be", 0.1681, 0.2745, 0.3191], ["O", 0.9877, 0.021, 0.637], ["Be", 0.7661, 0.8911, 0.7469], ["N", 0.412, 0.2653, 0.6131], ["O", 0.1407, 0.7448, 0.5433], ["O", 0.8478, 0.2146, 0.2382], ["Be", 0.5378, 0.4228, 0.5947], ["Be", 0.1038, 0.2461, 0.5466], ["O", 0.5787, 0.9992, 0.2495], ["Be", 0.2357, 0.7195, 0.7351], ["Be", 0.5878, 0.8698, 0.2599], ["Be", 0.4943, 0.9445, 0.3745], ["O", 0.6548, 0.1644, 0.545], ["O", 0.8046, 0.7016, 0.8104], ["Be", 0.2142, 0.4593, 0.6289], ["Be", 0.4444, 0.412, 0.7733], ["O", 0.5479, 0.676, 0.4767], ["Be", 0.352, 0.8814, 0.6437], ["O", 0.7585, 0.0743, 0.3624], ["O", 0.8214, 0.8614, 0.5512], ["Be", 0.4506, 0.3633, 0.6747], ["Be", 0.3436, 0.7287, 0.414], ["Be", 0.0584, 0.592, 0.6433], ["O", 0.954, 0.6198, 0.6154], ["Be", 0.6735, 0.0263, 0.8058], ["Be", 0.2167, 0.2182, 0.7264], ["Be", 0.576, 0.293, 0.6347], ["O", 0.9005, 0.9016, 0.7324], ["N", 0.6352, 0.5105, 0.4321], ["Be", 0.1314, 0.0087, 0.8472], ["Be", 0.0026, 0.7107, 0.7131], ["O", 0.1591, 0.8862, 0.8571], ["N", 0.7053, 0.3999, 0.5996], ["Be", 0.4661, 0.129, 0.3808], ["Be", 0.4453, 0.9215, 0.4701], ["O", 0.5563, 0.027, 0.4302], ["Be", 0.6876, 0.7716, 0.289], ["N", 0.2507, 0.7329, 0.8021], ["O", 0.5823, 0.4979, 0.5395], ["N", 0.3718, 0.8144, 0.6992], ["O", 0.8521, 0.7802, 0.4433], ["N", 0.2644, 0.5369, 0.859], ["Be", 0.4953, 0.6008, 0.6329], ["Be", 0.8611, 0.6099, 0.7897], ["O", 0.6679, 0.005, 0.8701], ["Be", 0.3905, 0.1492, 0.6782], ["Be", 0.0127, 0.8491, 0.4384], ["O", 0.8562, 0.2548, 0.615], ["Be", 0.6248, 0.0169, 0.549], ["N", 0.2952, 0.8202, 0.4475], ["Be", 0.0988, 0.0875, 0.2854], ["O", 0.4198, 0.7927, 0.8934], ["O", 0.2216, 0.2022, 0.535], ["Be", 0.2158, 0.1331, 0.3931], ["O", 0.3533, 0.3678, 0.721], ["O", 0.9084, 0.3358, 0.3301], ["N", 0.7424, 0.9429, 0.4575], ["Be", 0.5957, 0.5294, 0.3699], ["Be", 0.3062, 0.0055, 0.8629], ["Be", 0.0116, 0.3503, 0.609], ["Be", 0.899, 0.5208, 0.4834], ["N", 0.54, 0.7034, 0.5833], ["Be", 0.6678, 0.4413, 0.7211], ["O", 0.602, 0.4832, 0.7711], ["O", 0.2029, 0.1586, 0.3327], ["Be", 0.6999, 0.0323, 0.4215], ["Be", 0.9427, 0.4874, 0.7231], ["Be", 0.5125, 0.9458, 0.8797], ["Be", 0.842, 0.9855, 0.5061], ["O", 0.5466, 0.5049, 0.6477], ["O", 0.0909, 0.824, 0.3932], ["N", 0.064, 0.9134, 0.4992], ["O", 0.9416, 0.6838, 0.3099], ["N", 0.8304, 0.5321, 0.709], ["Be", 0.0022, 0.2774, 0.2479], ["O", 0.8, 0.0344, 0.7703], ["Be", 0.7394, 0.0653, 0.2415], ["O", 0.2795, 0.6319, 0.522], ["Be", 0.3085, 0.5018, 0.3757], ["Be", 0.9783, 0.9181, 0.6806], ["Be", 0.6279, 0.3471, 0.3238], ["Be", 0.2494, 0.2967, 0.4786], ["Be", 0.8644, 0.9005, 0.2442], ["O", 0.4598, 0.0288, 0.3367], ["O", 0.5374, 0.282, 0.8423], ["N", 0.653, 0.078, 0.6893], ["Be", 0.8045, 0.2806, 0.2833], ["N", 0.1424, 0.2957, 0.6137], ["Be", 0.5174, 0.7464, 0.7683], ["Be", 0.5991, 0.8274, 0.4786], ["O", 0.5762, 0.2772, 0.3784], ["Be", 0.1858, 0.5053, 0.4844], ["N", 0.6506, 0.2589, 0.2785], ["Be", 0.7706, 0.6266, 0.4583], ["O", 0.1868, 0.4057, 0.3421], ["O", 0.3762, 0.3796, 0.8281], ["Be", 0.9181, 0.3721, 0.4521], ["H", 0.7443, 0.6742, 0.2184], ["H", 0.6455, 0.2812, 0.239], ["H", 0.1877, 0.4944, 0.2446], ["H", 0.0496, 0.4942, 0.2298], ["H", 0.4552, 0.7434, 0.9125], ["H", 0.6067, 0.6361, 0.8798], ["H", 0.7187, 0.9672, 0.8853], ["H", 0.1934, 0.4605, 0.8813]]}, "structure_after_r2scan": {"lattice_angstrom": [[11.424, 0.0, 0.0], [-5.712, 9.894, 0.0], [0.0, 0.0, 24.754]], "sites_fractional": [["W", 0.2224, 0.7545, 0.0627], ["Se", 0.8893, 0.4201, 0.9947], ["Se", 0.8888, 0.4206, 0.1303], ["W", 0.3892, 0.0875, 0.0632], ["Se", 0.0562, 0.7542, 0.9949], ["Se", 0.0555, 0.7528, 0.1306], ["W", 0.2227, 0.2539, 0.0627], ["Se", 0.8903, 0.9202, 0.9952], ["Se", 0.8896, 0.9207, 0.1303], ["W", 0.3895, 0.5863, 0.0624], ["Se", 0.0561, 0.2539, 0.995], ["Se", 0.0558, 0.2538, 0.1299], ["W", 0.5553, 0.9199, 0.0623], ["Se", 0.2214, 0.5867, 0.9958], ["Se", 0.2235, 0.5877, 0.1297], ["W", 0.5542, 0.419, 0.062], ["Se", 0.2222, 0.0866, 0.9958], ["Se", 0.2225, 0.0875, 0.1308], ["W", 0.7237, 0.7536, 0.0628], ["Se", 0.3882, 0.4195, 0.9944], ["Se", 0.3891, 0.4201, 0.1303], ["W", 0.8898, 0.0871, 0.0625], ["Se", 0.5581, 0.7534, 0.9958], ["Se", 0.5561, 0.7536, 0.1302], ["W", 0.7227, 0.2545, 0.0626], ["Se", 0.3888, 0.9226, 0.9957], ["Se", 0.3894, 0.9202, 0.1305], ["W", 0.89, 0.5867, 0.0622], ["Se", 0.5552, 0.2527, 0.9948], ["Se", 0.556, 0.2542, 0.1302], ["W", 0.0562, 0.92, 0.0632], ["Se", 0.7225, 0.5865, 0.9948], ["Se", 0.7215, 0.5842, 0.1288], ["W", 0.0552, 0.4201, 0.0628], ["Se", 0.7234, 0.0882, 0.9954], ["Se", 0.7216, 0.0859, 0.1289], ["N", 0.7711, 0.3625, 0.4661], ["N", 0.4243, 0.9861, 0.8445], ["Be", 0.7939, 0.3145, 0.7913], ["Be", 0.0399, 0.6941, 0.3532], ["Be", 0.3091, 0.482, 0.7223], ["O", 0.2566, 0.5636, 0.4208], ["O", 0.3437, 0.5523, 0.6608], ["Be", 0.1962, 0.9613, 0.6781], ["Be", 0.3761, 0.2422, 0.849], ["N", 0.7873, 0.7289, 0.2537], ["Be", 0.0383, 0.3121, 0.7417], ["O", 0.1657, 0.4492, 0.7422], ["Be", 0.5125, 0.9168, 0.7157], ["O", 0.2601, 0.104, 0.8635], ["O", 0.9103, 0.3373, 0.7493], ["Be", 0.1797, 0.8914, 0.5256], ["Be", 0.6479, 0.3672, 0.4272], ["Be", 0.2303, 0.8985, 0.4165], ["Be", 0.1026, 0.0688, 0.4947], ["Be", 0.1209, 0.7592, 0.8153], ["Be", 0.6062, 0.1677, 0.7224], ["Be", 0.8087, 0.5063, 0.6433], ["N", 0.7088, 0.8053, 0.356], ["Be", 0.9772, 0.661, 0.5582], ["N", 0.1321, 0.1583, 0.4384], ["N", 0.0401, 0.5279, 0.4677], ["O", 0.4646, 0.557, 0.3735], ["N", 0.7625, 0.9477, 0.2643], ["O", 0.3849, 0.405, 0.466], ["N", 0.8497, 0.6173, 0.5156], ["O", 0.132, 0.3436, 0.4967], ["O", 0.3263, 0.0243, 0.5286], ["O", 0.0734, 0.6127, 0.7053], ["Be", 0.3547, 0.0878, 0.5875], ["Be", 0.1797, 0.6891, 0.4896], ["O", 0.3175, 0.0684, 0.4166], ["Be", 0.4182, 0.7347, 0.5543], ["Be", 0.1143, 0.5576, 0.41], ["O", 0.7854, 0.4386, 0.814], ["Be", 0.7578, 0.9564, 0.3325], ["Be", 0.743, 0.2756, 0.5841], ["Be", 0.8937, 0.7916, 0.512], ["N", 0.5447, 0.263, 0.7], ["O", 0.2433, 0.0964, 0.7115], ["Be", 0.5511, 0.0893, 0.286], ["Be", 0.5341, 0.7232, 0.3479], ["O", 0.5429, 0.6144, 0.8497], ["O", 0.6969, 0.9766, 0.5914], ["Be", 0.5384, 0.1377, 0.8261], ["O", 0.4587, 0.7932, 0.3771], ["Be", 0.3824, 0.8601, 0.8023], ["Be", 0.7312, 0.09, 0.6351], ["O", 0.3884, 0.5805, 0.7734], ["Be", 0.6449, 0.6338, 0.7952], ["O", 0.3355, 0.7597, 0.6027], ["Be", 0.1987, 0.6421, 0.5728], ["Be", 0.493, 0.5438, 0.4383], ["Be", 0.9208, 0.8178, 0.7901], ["Be", 0.3761, 0.1203, 0.4786], ["O", 0.6577, 0.4953, 0.3209], ["O", 0.5293, 0.7299, 0.2817], ["O", 0.5113, 0.2551, 0.4843], ["Be", 0.9357, 0.9841, 0.579], ["Be", 0.2711, 0.6652, 0.8603], ["O", 0.9983, 0.7227, 0.7775], ["Be", 0.5134, 0.3976, 0.4813], ["Be", 0.8661, 0.2215, 0.3705], ["Be", 0.7488, 0.1131, 0.7418], ["O", 0.5208, 0.8735, 0.7791], ["N", 0.0882, 0.4493, 0.2516], ["Be", 0.352, 0.6948, 0.6554], ["Be", 0.2321, 0.5416, 0.7927], ["O", 0.0899, 0.5903, 0.3537], ["O", 0.0157, 0.9438, 0.2635], ["Be", 0.0661, 0.4533, 0.3206], ["O", 0.9979, 0.9703, 0.8151], ["O", 0.5073, 0.8741, 0.5166], ["N", 0.329, 0.9998, 0.641], ["N", 0.0495, 0.1768, 0.7274], ["Be", 0.7192, 0.4955, 0.5478], ["N", 0.6665, 0.1593, 0.7874], ["N", 0.1052, 0.5014, 0.6103], ["Be", 0.0482, 0.1581, 0.6607], ["O", 0.0769, 0.2059, 0.2674], ["O", 0.9654, 0.0916, 0.5337], ["Be", 0.2618, 0.2474, 0.5925], ["Be", 0.6767, 0.8315, 0.5825], ["O", 0.0543, 0.8361, 0.6812], ["Be", 0.7615, 0.8384, 0.4162], ["Be", 0.7836, 0.6167, 0.2988], ["Be", 0.9508, 0.7923, 0.2733], ["Be", 0.3798, 0.5036, 0.8389], ["O", 0.9342, 0.2562, 0.4266], ["Be", 0.5479, 0.6138, 0.5335], ["O", 0.6319, 0.7335, 0.752], ["Be", 0.0501, 0.2375, 0.4468], ["Be", 0.9586, 0.0387, 0.7661], ["Be", 0.6328, 0.3922, 0.8174], ["Be", 0.6412, 0.2433, 0.497], ["Be", 0.1684, 0.2746, 0.3178], ["O", 0.9818, 0.0087, 0.637], ["Be", 0.7529, 0.8717, 0.7479], ["N", 0.404, 0.2547, 0.6138], ["O", 0.1327, 0.7361, 0.5443], ["O", 0.8498, 0.2177, 0.2369], ["Be", 0.5345, 0.4131, 0.5948], ["Be", 0.0964, 0.2376, 0.547], ["O", 0.5809, 0.0011, 0.2473], ["Be", 0.2213, 0.7009, 0.7346], ["Be", 0.5886, 0.8715, 0.259], ["Be", 0.4882, 0.9404, 0.3746], ["O", 0.644, 0.1546, 0.5454], ["O", 0.7913, 0.6844, 0.8117], ["Be", 0.205, 0.4487, 0.6288], ["Be", 0.4308, 0.3949, 0.7728], ["O", 0.5441, 0.6706, 0.4773], ["Be", 0.3424, 0.8701, 0.6442], ["O", 0.7507, 0.0727, 0.3631], ["O", 0.8141, 0.8521, 0.5517], ["Be", 0.4377, 0.353, 0.6733], ["Be", 0.3358, 0.7226, 0.4136], ["Be", 0.047, 0.5787, 0.6428], ["O", 0.9428, 0.6072, 0.6156], ["Be", 0.659, 0.0048, 0.8087], ["Be", 0.2046, 0.203, 0.7275], ["Be", 0.5658, 0.2795, 0.6355], ["O", 0.8864, 0.8832, 0.7318], ["N", 0.6283, 0.504, 0.4321], ["Be", 0.1168, 0.9877, 0.8471], ["Be", 0.9892, 0.6948, 0.7129], ["O", 0.1441, 0.8653, 0.8577], ["N", 0.6941, 0.3897, 0.6], ["Be", 0.4602, 0.1253, 0.3798], ["Be", 0.4366, 0.9148, 0.4709], ["O", 0.5476, 0.0215, 0.431], ["Be", 0.6863, 0.7734, 0.2899], ["N", 0.2349, 0.7116, 0.8019], ["O", 0.5752, 0.4893, 0.5397], ["N", 0.3585, 0.7996, 0.7], ["O", 0.8445, 0.7752, 0.4444], ["N", 0.2458, 0.5146, 0.8582], ["Be", 0.4877, 0.5904, 0.633], ["Be", 0.8453, 0.5916, 0.7895], ["O", 0.6467, 0.9771, 0.873], ["Be", 0.3812, 0.1363, 0.6801], ["Be", 0.0052, 0.8443, 0.4392], ["O", 0.8455, 0.2448, 0.6155], ["Be", 0.617, 0.0078, 0.5484], ["N", 0.2867, 0.8129, 0.4476], ["Be", 0.1001, 0.0881, 0.2849], ["O", 0.3971, 0.769, 0.8951], ["O", 0.2156, 0.1956, 0.5352], ["Be", 0.2115, 0.1293, 0.393], ["O", 0.3409, 0.3536, 0.7202], ["O", 0.9069, 0.3338, 0.3295], ["N", 0.7349, 0.9396, 0.4584], ["Be", 0.5906, 0.525, 0.3698], ["Be", 0.2911, 0.9854, 0.8622], ["Be", 0.0017, 0.3393, 0.6097], ["Be", 0.8916, 0.5143, 0.483], ["N", 0.5322, 0.6943, 0.5838], ["Be", 0.656, 0.4254, 0.7218], ["O", 0.5883, 0.4662, 0.7719], ["O", 0.203, 0.1591, 0.3325], ["Be", 0.6922, 0.0289, 0.4223], ["Be", 0.9316, 0.4746, 0.7242], ["Be", 0.4915, 0.9219, 0.8812], ["Be", 0.8341, 0.9785, 0.5071], ["O", 0.5379, 0.4937, 0.648], ["O", 0.0837, 0.8202, 0.3936], ["N", 0.057, 0.9067, 0.5008], ["O", 0.9387, 0.6803, 0.3095], ["N", 0.8189, 0.5203, 0.7097], ["Be", 0.0041, 0.2798, 0.2473], ["O", 0.7863, 0.0129, 0.7731], ["Be", 0.7424, 0.0682, 0.2423], ["O", 0.2729, 0.6244, 0.5222], ["Be", 0.3047, 0.4984, 0.376], ["Be", 0.9678, 0.9039, 0.6806], ["Be", 0.6251, 0.345, 0.3234], ["Be", 0.2433, 0.2905, 0.4786], ["Be", 0.8667, 0.9031, 0.2471], ["O", 0.457, 0.0256, 0.3358], ["O", 0.5216, 0.2615, 0.8413], ["N", 0.6427, 0.0602, 0.6902], ["Be", 0.8048, 0.2821, 0.2822], ["N", 0.1331, 0.2845, 0.6147], ["Be", 0.5036, 0.7279, 0.7684], ["Be", 0.5915, 0.8212, 0.4787], ["O", 0.5705, 0.2737, 0.3778], ["Be", 0.1796, 0.498, 0.485], ["N", 0.6498, 0.2576, 0.2783], ["Be", 0.7631, 0.6211, 0.4585], ["O", 0.1842, 0.4038, 0.3414], ["O", 0.3593, 0.3584, 0.827], ["Be", 0.9127, 0.366, 0.4531], ["H", 0.7411, 0.6811, 0.219], ["H", 0.6429, 0.2788, 0.2388], ["H", 0.1892, 0.4993, 0.2443], ["H", 0.0492, 0.4971, 0.2298], ["H", 0.4406, 0.7189, 0.9063], ["H", 0.5883, 0.6102, 0.8817], ["H", 0.6922, 0.932, 0.8869], ["H", 0.1728, 0.4349, 0.8786]]}, "definitions": "The barrier for holes is the channel's valence edge less the insulator's, and that for electrons is the insulator's conduction edge less the channel's. By our own rule, the glass's valence edge passes over one filled level for every 20 anions, which in oxides usually puts it 0.2 to 0.7 eV under the highest, and with nitrogen can put it further. Its conduction edge passes over up to as many empty levels that are spread over fewer than ten atoms.", "run_times": ["r²SCAN and HSE06 on the channel in our DFT code, 2 runs (3 to 12 atoms): 24 to 45 s each on 16 vCPUs (AMD EPYC, Intel Xeon).", "melt, quench and vibrations of the glass with PET-MAD, 6 runs (161 atoms): 1,662 to 3,516 s each on 4 vCPUs (AMD EPYC, Intel Xeon).", "r²SCAN relaxation of the glass in our DFT code, 6 runs (161 atoms): 75 to 212 s each on 16 vCPUs (AMD EPYC).", "levels of the glass in our DFT code, once with HSE06 and twice with dielectric-dependent PBE0, 6 runs (161 atoms): 147 to 275 s each on 16 vCPUs (AMD EPYC).", "melt and quench of the film with PET-MAD, 16 runs (204 atoms): 2,471 to 4,709 s each on 4 vCPUs (AMD EPYC, Intel Xeon).", "relaxation of the sheet on the film with PET-MAD and D3, 16 runs (240 atoms): 630 to 1,949 s each on 4 vCPUs (AMD EPYC, Intel Xeon).", "r²SCAN+rVV10 relaxation of the stack in our DFT code, 16 runs (240 atoms): 73 to 220 s each on 16 vCPUs (AMD EPYC, Intel Xeon)."]}